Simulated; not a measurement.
{"formula": "ZrSeS", "space_group": "P3m1", "property": "the gap in a hybrid whose exact exchange follows the crystal's screening at every distance", "method": {"name": "a range-separated dielectric-dependent hybrid, starting from the crystal as relaxed in r²SCAN+rVV10", "program": "dft", "run_in": "DD-RSH-CAM with spin–orbit coupling", "in_general": "DD-RSH-CAM (Chen et al., 2018, Phys. Rev. Materials 2, 073803) has full exact exchange at short range, and at long range a share 1/ε∞, by r²SCAN. Elements beyond Ni bring spin–orbit coupling, except beside some lanthanides. Zero-point motion is omitted. On 37 semiconductors without O or Cu, at measured cells, its mean error was 0.16 eV, and plain HSE06's 0.22. Many oxides' gaps are 0.5 to 1 eV too wide. The DFT code gives the permittivity, the screening and the levels. Our own scripts fit the range, and find the band edges, taking levels between the k-mesh's points from a like hybrid of shorter range.", "caveats": ["Where a band edge is made of d levels whose shell isn't full, DD-RSH-CAM's gap can be far too wide: by 1 to 3 eV in the monoxides from MnO to NiO (Liu et al., 2020, J. Phys.: Condens. Matter 32, 015502). In our tests it is 0.7 eV too wide in TiO₂, whose shell is empty, and in LiCoO₂, whose cobalt has no moment, it is 6.5 eV where HSE06 gives 4.2.", "Real crystals have S and Se mixed at random. This is an ordered model, with S on one side of each layer and Se on the other."]}, "notes": ["Where a band edge is made of d levels whose shell isn't full, DD-RSH-CAM's gap can be far too wide: by 1 to 3 eV in the monoxides from MnO to NiO (Liu et al., 2020, J. Phys.: Condens. Matter 32, 015502). In our tests it is 0.7 eV too wide in TiO₂, whose shell is empty, and in LiCoO₂, whose cobalt has no moment, it is 6.5 eV where HSE06 gives 4.2."], "caution": "Some of these results are doubtful; see the notes after them.", "structure": {"cell": {"a": 3.731, "c": 6.029}, "sites": [["Zr", "1a", 0, 0, 0], ["Se", "1b", "1/3", "2/3", 0.2686], ["S", "1c", "2/3", "1/3", 0.7697]], "relaxed_in": "r²SCAN+rVV10", "starting_structure": "a calculated one from the Materials Project"}, "values": {"band_gap_by_DD-RSH-CAM_in_eV": 1.27, "excess_of_the_least_direct_gap_over_the_band_gap_by_DD-RSH-CAM_in_eV": 0.75, "electronic_permittivity_by_r²SCAN": 9.52, "inverse_range_of_the_screening_in_Å⁻¹": 1.26}, "notes_on_the_results": {"notes": ["The DFT code calculated the crystal as relaxed in r²SCAN+rVV10, with no atom moved, and made its orbitals self-consistent in the dielectric-dependent hybrid DD-RSH-CAM. Here its share of exact exchange falls from 100% at short range to 10.5% at long range, and the rest is PBE's. The share is half way down when two electrons are 0.38 Å apart.", "The share at long range is the inverse of the electronic permittivity, which by perturbation theory in r²SCAN is 9.52, the mean of the principal values 5.63, 11.46 and 11.46. One share is a rough description of screening that differs so much by direction.", "The inverse range, μ = 1.26 Å⁻¹, is fitted to the screening, as calculated at 312 wavevectors in the random-phase approximation on r²SCAN's bands.", "Band gap in DD-RSH-CAM, with spin–orbit coupling: 1.27 eV, indirect, from Γ to L. The least direct gap is 2.02 eV, at Γ. Without the coupling the band gap is 1.39 eV."]}, "run_times": {"this_calculation": ["r²SCAN DFPT permittivity and Born charges with their ground state (3 atoms, 243 k-points, 1,125-point k-mesh for the density and further k-points of its own for the field's response): 23 s on 4 vCPUs (AMD EPYC 9R05).", "RPA@r²SCAN dielectric matrix at one q-point with its ground state (3 atoms, 9 k-points, 652 empty bands, 150 eV screening cutoff): 6 s on 4 vCPUs (AMD EPYC).", "DD-RSH-CAM single point (3 atoms, 243 k-points): 18 s on 16 vCPUs (AMD EPYC).", "DD-RSH-CAM's screened stand-in single point with band energies (3 atoms, 243 k-points, bands at 3 k-points): 33 s on 16 vCPUs (AMD EPYC).", "r²SCAN+SOC single point with band energies (3 atoms, 196 k-points, with a search for the band edges over many further k-points): 7 s on 4 vCPUs (AMD EPYC).", "DD-RSH-CAM+SOC single point (3 atoms, 243 k-points): 56 s on 16 vCPUs (AMD EPYC).", "DD-RSH-CAM's screened stand-in+SOC single point with band energies (3 atoms, 243 k-points, bands at 1 k-point): 76 s on 16 vCPUs (AMD EPYC).", "Together these used 51 vCPU-minutes."]}}